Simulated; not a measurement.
{"material": "amorphous Si₆₉N₂₂B₉ at 2.233 g/cm³", "family": "covalent amorphous films", "design": {"base": "Si", "second": "N", "second_percent": 22, "third": "B", "third_percent": 9, "fourth": null, "fourth_percent": 0, "packing": 88}, "nominal_atomic_percent": {"B": 9.0, "N": 22.0, "Si": 69.0}, "method": "One cell of this glass, which learned potentials quenched from the melt and DFT then relaxed. One cell's values scatter about the glass's. Springs hindered gas molecules from forming while it was hot, and where there is Si they also hinder any O from bonding to C or H. The density is an input. So fast a quench leaves far more dangling bonds than a real film has, and the composition may really crystallise or unmix. VASP then calculated the cells in r²SCAN+rVV10 at one k-point, without spin. A cell counts as relaxed if no force is over 0.15 eV/Å. A learned potential proposes how the ions follow a strain or a field, and directions in which it slides are pinned. That can leave one cell's modulus a fifth too high. The moduli are Voigt's averages, an upper bound. Neighbours are counted within 0.4 Å of the sum of their covalent radii but not across four-membered rings, and their means are over the atoms other than hydrogen. The mean bond length averages each kind of bond's median, and leaves out bonds to hydrogen. The formation energy is from the elements' crystals and molecules, whose runs had their own cutoff and k-meshes, with no correction. The electrons' responses are plain r²SCAN's. The spectrum is of independent electrons on a finer mesh, with the empty bands raised by HSE06's shift. The index is at 633 nm, from ε∞ in a finite field, with that spectrum's dispersion. A defect's absorption can pull a cell's index below √ε∞.", "check_against_measurements": {"summary": "Against measurements on deposited films, at their measured densities, this method's mean error, and its root-mean-square error in a change, were: Young's modulus 15% high and 31% (9 cases, and 4 with no value); index 31% high and 76% (10 cases, and 7 with no value); dielectric constant κ 4% low and 23% (13 cases, and 1 with no value). Over amorphous materials of all sorts, they were 1% high and 2% for 50 bond lengths, and 1% high and 13% for 53 coordination numbers. The index did no better than predicting no change. No formation energy or thermal conductivity was compared.", "properties": {"Young's modulus": {"bar": "missed, with an error in a change of 31%, against a bar of 22% and 143% for predicting no change", "least_change_taken_as_resolved": "37%"}, "dielectric constant κ": {"bar": "missed, with an error in a change of 23%, against a bar of 15% and 40% for predicting no change", "least_change_taken_as_resolved": "27%"}, "mean bond length": {"bar": "missed, with an error in a change of 2.7% among films, against a bar of 2% and 22% for predicting no change", "least_change_taken_as_resolved": "4%"}, "mean coordination number": {"bar": "missed, with an error in a change of 13% (15% among films), against a bar of 10% and 69% for predicting no change", "least_change_taken_as_resolved": "17%"}}, "failed": {"refractive index": "an error in a change of 76%, against a bar of 3.5% and 18% for predicting no change"}}, "atoms_in_the_cell": {"B": 9, "N": 23, "Si": 71}, "density_g_per_cm3": 2.233, "youngs_modulus_gpa": 126.945, "mean_coordination": 3.612, "mean_bond_length_angstrom": 2.126, "formation_energy_ev_per_atom": -0.158, "pressure_gpa": -5.949, "bulk_modulus_gpa": 70.471, "shear_modulus_gpa": 52.904, "failures": [], "structure_from_the_learned_potential": {"cubic_cell_side_angstrom": 12.153, "positions_angstrom": {"B": [[0.677, 0.51, 8.919], [8.127, 2.732, 8.782], [0.45, 0.91, 0.207], [11.074, 3.141, 10.088], [7.276, 8.71, 2.963], [8.304, 1.996, 4.239], [6.853, 5.799, 5.166], [7.258, 10.046, 9.439], [8.885, 10.286, 4.321]], "N": [[7.918, 6.971, 8.799], [7.877, 10.84, 8.414], [7.907, 7.697, 11.548], [8.383, 1.433, 5.557], [5.929, 2.854, 6.489], [7.694, 1.5, 8.188], [5.085, 7.409, 7.937], [9.156, 0.541, 10.38], [7.619, 5.026, 10.936], [6.3, 5.866, 1.077], [6.278, 11.919, 6.501], [10.043, 0.104, 7.722], [8.834, 10.857, 5.676], [5.036, 4.606, 8.725], [2.874, 6.528, 9.492], [6.686, 5.777, 6.54], [6.994, 5.87, 3.898], [7.986, 7.758, 2.115], [4.188, 10.205, 7.528], [7.844, 9.634, 3.763], [5.351, 6.913, 10.669], [6.712, 8.924, 6.78], [7.755, 4.042, 8.337]], "Si": [[9.39, 11.482, 11.682], [2.082, 5.541, 10.749], [4.507, 8.509, 11.096], [7.513, 6.121, 2.317], [2.575, 10.009, 8.23], [8.72, 8.473, 0.729], [7.447, 10.54, 6.728], [5.699, 11.368, 2.21], [11.287, 6.08, 1.13], [1.33, 9.181, 0.801], [6.272, 4.282, 7.49], [1.068, 4.817, 1.786], [9.335, 2.318, 10.358], [3.544, 8.228, 1.09], [4.961, 3.099, 3.122], [3.797, 8.895, 4.714], [4.918, 8.81, 6.862], [4.811, 2.863, 12.108], [2.843, 4.633, 5.88], [2.36, 6.935, 5.279], [3.342, 2.064, 1.76], [2.306, 11.782, 9.811], [10.787, 10.329, 3.1], [11.719, 8.243, 2.264], [0.383, 1.824, 10.476], [5.206, 9.02, 2.798], [11.109, 4.883, 4.971], [4.575, 6.284, 9.186], [2.091, 3.397, 9.803], [4.505, 0.509, 9.477], [6.735, 1.5, 2.893], [9.68, 0.231, 6.028], [0.379, 8.541, 10.858], [2.973, 5.887, 0.845], [0.518, 9.875, 6.922], [0.436, 7.502, 6.559], [12.089, 7.015, 4.307], [6.857, 1.848, 0.54], [6.782, 7.304, 7.522], [11.755, 5.313, 7.28], [10.722, 5.013, 9.432], [8.684, 0.179, 8.762], [9.339, 4.743, 1.685], [4.4, 3.082, 9.743], [11.371, 11.308, 8.453], [8.37, 5.324, 9.377], [4.451, 2.894, 5.406], [11.784, 0.794, 5.186], [1.4, 3.781, 7.545], [10.471, 9.738, 10.201], [8.295, 3.7, 11.958], [1.087, 1.433, 7.043], [1.011, 2.408, 1.535], [4.68, 11.863, 7.274], [6.726, 6.368, 11.6], [11.974, 6.279, 11.001], [2.525, 8.255, 9.751], [11.432, 1.731, 3.038], [0.426, 10.816, 4.685], [5.711, 10.675, 10.57], [3.41, 11.908, 1.932], [8.286, 8.354, 9.945], [4.979, 4.739, 1.346], [1.186, 4.826, 4.146], [9.785, 3.331, 3.535], [11.002, 0.027, 1.303], [6.98, 1.402, 6.612], [1.802, 11.499, 0.149], [3.156, 0.831, 5.859], [7.016, 11.594, 0.199], [2.714, 11.162, 4.193]]}}, "structure_relaxed_by_dft": {"cubic_cell_side_angstrom": 12.153, "positions_angstrom": {"B": [[0.664, 0.521, 8.893], [8.117, 2.726, 8.772], [0.478, 1.134, 0.145], [11.035, 3.137, 10.058], [7.315, 8.675, 2.967], [8.307, 1.998, 4.243], [6.845, 5.778, 5.16], [7.249, 10.017, 9.429], [8.857, 10.317, 4.333]], "N": [[7.91, 6.962, 8.793], [7.9, 10.807, 8.413], [7.919, 7.686, 11.549], [8.385, 1.436, 5.557], [5.905, 2.844, 6.48], [7.66, 1.496, 8.19], [5.07, 7.406, 7.942], [9.125, 0.546, 10.383], [7.6, 5.028, 10.92], [6.296, 5.869, 1.072], [6.264, 11.906, 6.513], [10.027, 0.137, 7.725], [8.834, 10.87, 5.681], [5.042, 4.603, 8.741], [2.846, 6.529, 9.492], [6.669, 5.777, 6.534], [6.973, 5.804, 3.882], [8.02, 7.719, 2.124], [4.177, 10.196, 7.567], [7.838, 9.635, 3.755], [5.335, 6.931, 10.675], [6.691, 8.924, 6.779], [7.753, 4.034, 8.312]], "Si": [[9.434, 11.47, 11.636], [2.068, 5.542, 10.757], [4.514, 8.534, 11.112], [7.527, 6.074, 2.309], [2.559, 9.981, 8.263], [8.748, 8.456, 0.73], [7.444, 10.534, 6.736], [5.71, 11.349, 2.225], [11.273, 6.077, 1.146], [1.285, 9.172, 0.815], [6.261, 4.278, 7.478], [1.084, 4.886, 1.83], [9.317, 2.315, 10.342], [3.539, 8.264, 1.105], [4.959, 3.125, 3.117], [3.817, 8.881, 4.723], [4.899, 8.805, 6.873], [4.824, 2.856, 12.11], [2.875, 4.639, 5.9], [2.383, 6.932, 5.328], [3.37, 2.055, 1.747], [2.269, 11.801, 9.79], [10.781, 10.322, 3.124], [11.711, 8.232, 2.294], [0.39, 1.892, 10.387], [5.22, 9.002, 2.813], [11.118, 4.841, 4.959], [4.555, 6.292, 9.192], [2.109, 3.42, 9.795], [4.486, 0.523, 9.507], [6.717, 1.513, 2.895], [9.686, 0.243, 6.026], [0.361, 8.523, 10.867], [2.961, 5.919, 0.84], [0.505, 9.868, 6.946], [0.437, 7.496, 6.572], [12.068, 6.989, 4.328], [6.875, 1.868, 0.553], [6.77, 7.3, 7.522], [11.764, 5.287, 7.281], [10.709, 5.027, 9.421], [8.654, 0.172, 8.758], [9.35, 4.707, 1.653], [4.405, 3.093, 9.754], [11.362, 11.327, 8.43], [8.365, 5.319, 9.355], [4.439, 2.88, 5.391], [11.809, 0.777, 5.193], [1.424, 3.787, 7.545], [10.479, 9.742, 10.151], [8.267, 3.699, 11.927], [1.114, 1.442, 7.037], [1.081, 2.52, 1.534], [4.672, 11.854, 7.29], [6.714, 6.376, 11.599], [11.96, 6.256, 11.021], [2.527, 8.265, 9.78], [11.585, 1.722, 3.038], [0.436, 10.788, 4.706], [5.728, 10.685, 10.574], [3.387, 11.897, 1.962], [8.284, 8.329, 9.933], [4.963, 4.751, 1.334], [1.211, 4.806, 4.174], [9.832, 3.275, 3.483], [11.123, 12.137, 1.252], [6.962, 1.393, 6.607], [1.718, 11.527, 0.192], [3.165, 0.818, 5.843], [7.031, 11.624, 0.217], [2.727, 11.139, 4.215]]}}, "run_times": ["melt and quenches on learned NEPs in LAMMPS, and an anneal on PET-MAD-S 1.6, 6 runs (97 to 103 atoms): 3,523 to 4,770 s each on 4 vCPUs (AMD EPYC).", "r²SCAN+rVV10 relaxation in VASP, 6 runs (97 to 103 atoms): 489 to 1,540 s each on 16 vCPUs (AMD EPYC, Intel Xeon).", "r²SCAN response to a field in VASP, 4 runs (97 to 103 atoms): 2,541 to 3,018 s each on 16 vCPUs (AMD EPYC, Intel Xeon).", "r²SCAN+rVV10 force constants in VASP, 4 runs (97 to 103 atoms): 708 to 1,443 s each on 16 vCPUs (AMD EPYC, Intel Xeon).", "r²SCAN+rVV10 elastic constants in VASP, 6 runs (97 to 103 atoms): 940 to 1,476 s each on 16 vCPUs (AMD EPYC, Intel Xeon).", "HSE06 levels in VASP, 4 runs (97 to 103 atoms): 118 to 172 s each on 16 vCPUs (AMD EPYC, Intel Xeon).", "r²SCAN optical spectrum in VASP, 4 runs (97 to 103 atoms): 499 to 898 s each on 16 vCPUs (AMD EPYC, Intel Xeon).", "r²SCAN response to a field in VASP (again, by damped steps, as the Born charges had missed their sum rule) (103 atoms): 10,773 s on 16 vCPUs (AMD EPYC)."]}